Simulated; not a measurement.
{"formula": "ZrVAl", "space_group": "P4mm", "property": "electric field gradients and quadrupole couplings", "method": {"name": "r²SCAN", "program": "dft", "known_error": "In our tests on 74 crystals, none a known magnet or with a U, 83 quadrupole couplings lay typically 10% from the measured ones, but small ones can be far off, and in four salts with nearly degenerate d orbitals Fe's Mössbauer splittings were mostly 1.6 to 3 times too large."}, "notes": ["The gradients are for atoms at rest. Vzz is the tensor's principal value of largest size. A coupling is the size of eQVzz/h, for the isotope's tabulated quadrupole moment Q (Stone, IAEA, INDC(NDS)-0833, 2021). A site's number counts its element's sites in the structure's order.", "The gradients are those of the magnetic state, whose order, uneven filling of the orbitals or slight distortion can give a site a gradient or an asymmetry that the structure's symmetry forbids. Where it makes a site's atoms differ, the largest is given. An NQR line leaves out the hyperfine field of that order, which would split it.", "The remaining notes are on the crystal's structure and ground state.", "r²SCAN can give a metal moments that are too large, or that the real one lacks, and can choose the wrong order."], "caution": "The crystal's structure or ground state is in some doubt; see the notes after the results.", "structure": {"cell": {"a": 3.158, "c": 10.449}, "sites": [["Zr", "1a", 0, 0, 0], ["Zr", "1a", 0, 0, 0.3747], ["V", "1a", 0, 0, 0.6621], ["V", "1b", 0.5, 0.5, 0.5462], ["Al", "1b", 0.5, 0.5, 0.1845], ["Al", "1b", 0.5, 0.5, 0.8089]], "relaxed_in": "r²SCAN", "starting_structure": "a calculated one from the Alexandria database"}, "values": {"sites": {"Zr1": {"Vzz_1e21_V_per_m2": 1.8, "asymmetry": 0.0, "isotope": "91Zr", "quadrupole_coupling_size_MHz": 7.66, "highest_NQR_line_MHz": 2.3}, "Zr2": {"Vzz_1e21_V_per_m2": -0.8, "asymmetry": 0.0, "isotope": "91Zr", "quadrupole_coupling_size_MHz": 3.4, "highest_NQR_line_MHz": 1.02}, "V1": {"Vzz_1e21_V_per_m2": 2.67, "asymmetry": 0.0, "isotope": "51V", "quadrupole_coupling_size_MHz": 3.35, "highest_NQR_line_MHz": 0.718}, "V2": {"Vzz_1e21_V_per_m2": 5.43, "asymmetry": 0.0, "isotope": "51V", "quadrupole_coupling_size_MHz": 6.83, "highest_NQR_line_MHz": 1.46}, "Al1": {"Vzz_1e21_V_per_m2": -1.37, "asymmetry": 0.0, "Vzz_axis": "along c", "isotope": "27Al", "quadrupole_coupling_size_MHz": 4.85, "highest_NQR_line_MHz": 1.45}, "Al2": {"Vzz_1e21_V_per_m2": -1.87, "asymmetry": 0.0, "Vzz_axis": "along c (towards a neighbouring V)", "isotope": "27Al", "quadrupole_coupling_size_MHz": 6.62, "highest_NQR_line_MHz": 1.99}}}, "ground_state": {"method": "r²SCAN", "program": "dft", "energy_above_hull_meV_per_atom": 115, "magnetic_order": "ferrimagnetic", "kind_of_order_is_decided_in_this_method": false}, "notes_on_the_results": {"notes": ["By Löwdin's projections, Al1's p orbital along the axis of Vzz holds 0.88 electrons, and the two across it 0.76 each on average; Al2's p orbital along the axis of Vzz holds 0.91 electrons, and the two across it 0.80 each on average. These counts move charge from anions to cations, so they compare only between sites with like neighbours, and to about 0.03 electron. In our tests an imbalance of under 0.2 electron followed the gradient poorly.", "At Zr1, Zr2, V1 and V2, a coarser mesh of k-points may change the gradient by up to a quarter, or by 0.04 × 10²¹ V/m² where it is small.", "The remaining notes are on the crystal's structure and ground state.", "Another structure of this formula, one from the Materials Project in space group Amm2, lies 54 meV per atom below the crystal."]}, "run_times": {"this_property": ["r²SCAN single point with electric field gradients, 2 runs (6 atoms, spin-polarised): 25 s (1,734 k-points) and 2.0 min (3,888 k-points) on 16 vCPUs.", "r²SCAN single point (6 atoms, 864 k-points, spin-polarised): 42 s on 4 vCPUs (AMD EPYC).", "Together these used 41 vCPU-minutes."]}}